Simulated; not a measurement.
{"formula": "Pu3TeBr7", "space_group": "P3m1", "property": "refractive index and optical absorption", "method": {"name": "r²SCAN+rVV10 by independent particles, moved to HSE06's gap, without excitons, local fields, phonons or spin–orbit coupling", "program": "dft", "known_error": "We have no test on magnets, and in our tests on 54 other crystals with direct gaps over 1.2 eV, it missed the refractive index measured below the gap by 3% on average."}, "notes": ["Spin–orbit coupling, which is left out, splits a partly filled f shell, and may change the gap and this spectrum markedly.", "The onsets share the error of HSE06's gap. We have no test on such magnets, and in our tests on four magnetic dioxides of actinides HSE06 missed the measured gap by 0.3 eV on average.", "The remaining notes are on the crystal's structure and ground state.", "A partly filled 5f shell has several states in r²SCAN, and a calculation can end in one that is up to 0.1 eV per atom above the lowest, with another gap and another ranking of the magnetic orders.", "r²SCAN puts the filled 5f levels of plutonium too high and the empty ones too low, so the real gap may be much wider than r²SCAN's, as it was by 1.5 to 2 eV in our tests of three dioxides.", "With spin–orbit coupling a gap in r²SCAN+rVV10 is usually too narrow, so it needn't be nearer the real one than the gap without.", "r²SCAN+rVV10 can choose the wrong magnetic order, or give one to a crystal that really has none."], "caution": "Some of these results are doubtful; see the notes after them.", "structure": {"cell": {"a": 8.585, "c": 6.415}, "sites": [["Pu", "3d", 0.1642, 0.8358, 0], ["Te", "1a", 0, 0, 0.2818], ["Br", "1b", "1/3", "2/3", 0.7416], ["Br", "3d", 0.4906, 0.5094, 0.2406], ["Br", "3d", 0.8358, 0.1642, 0.7625]], "relaxed_in": "r²SCAN+rVV10", "starting_structure": "a calculated one from the Alexandria database"}, "values": {"refractive_index_at_long_wavelengths": 1.97, "electronic_permittivity": 3.9, "refractive_index_at_589_nm": 2.07, "refractive_index_at_589_nm_by_polarisation": {"across c": 2.14, "along c": 1.92}, "birefringence_at_long_wavelengths": 0.15, "birefringence_at_589_nm": 0.216, "abbe_number": null, "onset_of_direct_absorption_at_1_per_μm_eV": 2.73, "onset_above_band_gap_eV": 0.11, "onset_of_direct_absorption_at_10_per_μm_eV": 3.02, "direct_absorption_at_589_nm_per_μm": 0, "efficiency_of_an_ideal_solar_cell_0.5_μm_thick_by_direct_absorption_percent": 7.9}, "ground_state": {"method": "r²SCAN+rVV10", "program": "dft", "energy_above_hull_meV_per_atom": 79, "magnetic_order": "ferromagnetic", "kind_of_order_is_decided_in_this_method": false}, "notes_on_the_results": {"notes": ["Every transition is moved up by 1.78 eV, which makes the least direct gap 2.70 eV, as in HSE06. The band gap in HSE06 is 2.61 eV, and without phonons nothing is absorbed between the two.", "The transition across r²SCAN+rVV10's least direct gap, at H, is forbidden or nearly so: its Kane energy 2|p|²/m is under 0.01 eV. The first transition at that point whose mean Kane energy is 1 eV or more lies 2.78 eV higher.", "Some polarisation reaches 1 per μm at 2.72 eV, and at 2.99 eV all of them do, a spread of 0.27 eV. By axis, it is first reached at 2.72 eV across c and 2.99 eV along c.", "Up to 10 eV, the mean ε₂, smoothed by 0.1 eV, has peaks of 1.6 at 3.4 eV, 1.7 at 4.4 eV, 2.7 at 5.9 eV and 4.8 at 8.8 eV.", "The mean index rises by 0.1157 from 656 to 486 nm, for an Abbe number of 9.3, which doesn't count, since the crystal absorbs at or near those wavelengths.", "Sunlight (AM1.5G) offers 4.9 mA/cm² above the band gap of 2.61 eV, of which a film 500 nm thick on a mirror, with no reflection at its front, absorbs 3.7 by direct transitions. With only the radiative loss of a perfect absorber with that gap, a film's efficiency would be 7.9%. That is as uncertain as the absorption near the edge.", "The shift exceeds the gap that it corrects, so the strength of the absorption near the edge is uncertain. Where that absorption is strong, the index is uncertain too, even at long wavelengths. In a magnet one shift for all transitions is crude, and those within an ion's own shell, which colour many such crystals, are missing. Local fields would lower the index and the absorption most for light polarised perpendicular to its layers. In our tests on four layered semiconductors, that index less the one within the layers was 0.2 to 0.6 too high, so a large birefringence may be half the real one, and a small one many times too small or of the wrong sign. With Pu, spin–orbit coupling could lower the edge by anything from almost nothing to about 1.2 eV, and no value from this spectrum is corrected for that. If p, d or f levels of Pu and Te form a band edge, spin–orbit coupling mixes them, which can brighten a weak or forbidden transition, though not one that parity forbids, and can shrink the spread between polarisations. r²SCAN+rVV10 misplaces the f levels of Pu, so the transitions from or to them are unreliable.", "The remaining notes are on the crystal's structure and ground state.", "The ground state's moments on plutonium are the spins alone, without the orbital moments that spin–orbit coupling brings. The real moments on plutonium, and their order, may be quite different, or they may vanish.", "The magnetic order is undecided, since the lowest states are too close to rank with confidence.", "The gap depends on the order: in r²SCAN+rVV10 and on the same k-points, another state, with opposed spins and no net moment, has a gap that is 0.06 eV wider."]}, "run_times": {"this_property": ["HSE06 single point with band energies (11 atoms, 36 k-points, bands at 2 k-points, spin-polarised): 3.6 min on 16 vCPUs (AMD EPYC).", "HSE06 single point with band energies (11 atoms, 36 k-points, bands at 2 k-points, spin-polarised): 4.6 min on 32 vCPUs (Intel Xeon).", "PBEsol+U single point, 2 runs (11 atoms, 9 k-points, spin-polarised): 20 to 38 s each on 4 vCPUs (Intel Xeon).", "PBEsol+U search for the lowest filling of the orbitals (11 atoms, 9 k-points, spin-polarised, light settings): 82 s on 4 vCPUs (Intel Xeon).", "r²SCAN+rVV10 single point with independent-particle optics, 2 runs (11 atoms, 150 k-points, spin-polarised): 2.1 min (1 k-point for the optics, 56 empty bands) and 15 min (106 empty bands, k·p interpolation between the k-points) on 16 vCPUs (Intel Xeon).", "Together these used 8.0 vCPU-hours."]}}